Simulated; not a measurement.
{"formula": "LaSb3Te6", "space_group": "P2_1/m", "property": "electric field gradients and quadrupole couplings", "method": {"name": "r²SCAN+rVV10", "program": "dft", "known_error": "In our tests on 74 crystals, 83 quadrupole couplings of various elements lay typically 10% from the measured ones, and within 25% four times in five, though small ones can be far off."}, "notes": ["The gradients are for atoms at rest. Vzz is the tensor's principal value of largest size. A coupling is the size of eQVzz/h, for the isotope's tabulated quadrupole moment Q (Stone, IAEA, INDC(NDS)-0833, 2021). A site's number counts its element's sites in the structure's order.", "Spin–orbit coupling is left out, which can move the gradients at and beside Sb and Te. In our tests it moved some heavy elements' by next to nothing, and Bi's in Bi₂Se₃ by over half.", "The remaining notes are on the crystal's structure and ground state.", "Without spin–orbit coupling, a narrow gap in r²SCAN+rVV10 of a compound of Sb, Te, Hg or Tl can be too wide as well as too narrow.", "With spin–orbit coupling a gap in r²SCAN+rVV10 is usually too narrow, so it needn't be nearer the real one than the gap without."], "caution": "Some of these results are doubtful; see the notes after them.", "structure": {"cell": {"a": 13.04, "b": 4.298, "c": 13.028, "beta": 109.71}, "sites": [["La", "2e", 0.1941, 0.25, 0.0425], ["Sb", "2e", 0.3466, 0.25, 0.4537], ["Sb", "2e", 0.6073, 0.25, 0.1432], ["Sb", "2e", 0.9508, 0.25, 0.6917], ["Te", "2e", 0.1286, 0.25, 0.476], ["Te", "2e", 0.2346, 0.25, 0.798], ["Te", "2e", 0.5659, 0.25, 0.3867], ["Te", "2e", 0.6013, 0.25, 0.9208], ["Te", "2e", 0.756, 0.25, 0.7456], ["Te", "2e", 0.9743, 0.25, 0.1141]], "relaxed_in": "r²SCAN+rVV10", "starting_structure": "a guess, made by putting other elements into a known structure and scaling its cell"}, "values": {"sites": {"La": {"Vzz_1e21_V_per_m2": -3.4, "asymmetry": 0.12, "isotope": "139La", "quadrupole_coupling_size_MHz": 17.0, "highest_NQR_line_MHz": 3.63}, "Sb1": {"Vzz_1e21_V_per_m2": -2.54, "asymmetry": 0.06, "Vzz_axis": "at 73° to its shortest bond (to Te)", "isotope": "121Sb", "quadrupole_coupling_size_MHz": 33.4, "highest_NQR_line_MHz": 10.0}, "Sb2": {"Vzz_1e21_V_per_m2": -4.85, "asymmetry": 0.22, "Vzz_axis": "at 53° to its shortest bond (to Te)", "isotope": "121Sb", "quadrupole_coupling_size_MHz": 63.7, "highest_NQR_line_MHz": 18.9}, "Sb3": {"Vzz_1e21_V_per_m2": -11.2, "asymmetry": 0.21, "Vzz_axis": "along a", "isotope": "121Sb", "quadrupole_coupling_size_MHz": 147, "highest_NQR_line_MHz": 43.7}, "Te1": {"Vzz_1e21_V_per_m2": -8.0, "asymmetry": 0.12}, "Te2": {"Vzz_1e21_V_per_m2": -45.8, "asymmetry": 0.28}, "Te3": {"Vzz_1e21_V_per_m2": -24.9, "asymmetry": 0.29}, "Te4": {"Vzz_1e21_V_per_m2": 30.3, "asymmetry": 0.57}, "Te5": {"Vzz_1e21_V_per_m2": 35.4, "asymmetry": 0.42}, "Te6": {"Vzz_1e21_V_per_m2": -14.5, "asymmetry": 0.81}}}, "ground_state": {"method": "r²SCAN+rVV10", "program": "dft", "energy_above_hull_meV_per_atom": 33, "magnetic_order": "none"}, "notes_on_the_results": {"notes": ["By Löwdin's projections, Sb1's p orbital along the axis of Vzz holds 0.92 electrons, and the two across it 0.89 each on average; Sb2's p orbital along the axis of Vzz holds 0.95 electrons, and the two across it 0.89 each on average; Sb3's p orbital along the axis of Vzz holds 0.96 electrons, and the two across it 0.88 each on average. These counts move charge from anions to cations, so they compare only between sites with like neighbours, and to about 0.03 electron. In our tests an imbalance of under 0.2 electron followed the gradient poorly.", "Where the asymmetry is near 1, Vzz's sign and axis say little.", "The remaining notes are on the crystal's structure and ground state.", "The ground state's band edges weren't searched for again with spin–orbit coupling, so its gap with that may be too wide."]}, "run_times": {"this_property": ["r²SCAN+rVV10 single point with electric field gradients (20 atoms, 56 k-points): 16 s on 16 vCPUs (AMD EPYC).", "r²SCAN+rVV10 single point (20 atoms, 56 k-points): 27 s on 16 vCPUs (AMD EPYC).", "Together these used 11 vCPU-minutes."]}}